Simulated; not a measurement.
{"formula": "Ti4VZn", "space_group": "C2/m", "property": "Bader charges", "method": {"name": "r²SCAN, with Bader's analysis of the density", "program": "our DFT code", "known_error": "In our tests on over 100 crystals, our DFT code's and VASP's mean charges of an element differed by 0.01 e in the median, and by about 0.3 e at most, in perchlorates, where our DFT code's match a calculation with all the electrons."}, "notes": ["Sites are numbered by element in the order of the structure's list, and are given only where an element's atoms differ by 0.05 e or more.", "A Bader charge is not an oxidation state: in a salt it's usually smaller, and in an alloy it also counts how the atoms share the space.", "Our own script averages the atoms' charges, and gives any maximum of the density on a bond between two like atoms of a non-metal or metalloid to those atoms.", "Electrons between the atoms, as in an electride, count as an atom's unless the density has a maximum there.", "The remaining notes are on the crystal's structure and ground state.", "r²SCAN can give a metal moments that are too large, or that the real one lacks, and can choose the wrong order."], "structure": {"cell": {"a": 10.763, "b": 3.116, "c": 6.099, "beta": 106.6}, "sites": [["Ti", "4i", 0.3343, 0, 0.1654], ["Ti", "4i", 0.338, 0, 0.6726], ["V", "2a", 0, 0, 0], ["Zn", "2c", 0, 0, 0.5]], "relaxed_in": "r²SCAN", "starting_structure": "a calculated one from the Alexandria database"}, "values": {"mean_charges_e": {"Ti": 0.48, "V": -0.65, "Zn": -1.26}, "charges_of_unlike_sites_e": {"Ti1": 0.42, "Ti2": 0.54}, "mean_basin_volumes_Å3": {"Ti": 14.7, "V": 18.8, "Zn": 20.4}}, "ground_state": {"method": "r²SCAN", "program": "our DFT code", "energy_above_hull_meV_per_atom": 17, "magnetic_order": "antiferromagnetic"}, "run_times": {"this_property": ["Our DFT code, r²SCAN single point with Bader charges (12 atoms, 480 k-points, spin-polarised): 2.5 min on 16 vCPUs (Intel Xeon)."]}}